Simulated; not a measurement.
{"formula": "FePt6Zn5", "space_group": "Immm", "property": "magnetic moments under pressure", "method": {"name": "r²SCAN, from cells of slightly less and more volume with the shape and atoms relaxed, at 0 K", "program": "dft", "known_error": "In our tests of r²SCAN on three strongly magnetic metals, the net moment's fall with pressure was within 12% of the measured one in two of them, but three times too small in YFe₂, and in 29 crystals whose d ln m/d ln V was 1 or more, another meta-GGA found no magnetic order in half, and typically differed by a factor of two in the rest."}, "notes": ["The values leave out spin–orbit coupling.", "The remaining notes are on the crystal's structure and ground state.", "r²SCAN puts the magnetic metals Cr, Fe and Co too low in energy beside many of their compounds, so one that has been made can seem unstable, most of all where that element is among its competing phases.", "r²SCAN can give a metal moments that are too large, or that the real one lacks, and can choose the wrong order."], "caution": "The crystal's structure or ground state is in some doubt; see the notes after the results.", "structure": {"cell": {"a": 4.042, "b": 6.96, "c": 12.072}, "sites": [["Fe", "2a", 0, 0, 0], ["Pt", "4h", 0, 0.2544, 0.5], ["Pt", "8l", 0, 0.2477, 0.1665], ["Zn", "2d", 0.5, 0, 0.5], ["Zn", "4i", 0, 0, 0.3353], ["Zn", "4j", 0.5, 0, 0.1669]], "relaxed_in": "r²SCAN", "starting_structure": "a calculated one from the Alexandria database"}, "values": {"log_moment_slope_with_log_volume": 0.32, "hydrostatic_bulk_modulus_GPa": 199}, "ground_state": {"method": "r²SCAN", "program": "dft", "energy_above_hull_meV_per_atom": 12, "magnetic_order": "antiferromagnetic", "kind_of_order_is_decided_in_this_method": false}, "notes_on_the_results": {"notes": ["With 2% less and more volume (steps of 0.02 in ln V), and the shape and atoms relaxed, in the same magnetic order, the pressure changes by +4.18 and −3.78 GPa, which is a bulk modulus of 199 GPa. Each 1% of volume changes a by 0.30%, b by 0.41% and c by 0.29%.", "The integral of the spin density's size, which is 0.35 μB per atom, changes by −0.66% when squeezed and by +0.63% when stretched, so d ln m/d ln V is 0.32.", "The remaining notes are on the crystal's structure and ground state.", "The magnetic order is undecided, since the lowest states are too close to rank with confidence."]}, "run_times": {"this_property": ["r²SCAN relaxation in a fixed cell, 7 runs (24 atoms, 294 k-points, spin-polarised): from 50 s (3 steps) to 2.4 min (2 steps) on 16 vCPUs, summing to 12 min."]}}